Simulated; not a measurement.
{"material": "amorphous SiO₂/largely crystalline HfO₂ with an oxide layer of 50% B and 50% V", "family": "dipole layers between amorphous silica and largely crystalline hafnia", "design": {"dopant": "B", "codopant": "V", "share": 50}, "added_cations_1e14_per_cm2": {"B": 3.63, "V": 3.63}, "method": "Learned potentials made this structure. NEP89 quenched the two films, and PET-MAD relaxed them, and then, with every mass set to 25 u, melted the middle of the stack at 5000 K, held it at 3200 K for 4.5 ps, cooled it to 1400 K in 9 ps and then to 100 K, and relaxed it. r²SCAN at 500 eV (PAW, Γ point, dipole correction) then relaxed it for up to 12 steps, towards 0.12 eV/Å. Atoms tagged 0 stayed where the potentials put them, and those tagged 2 moved as one body. The undoped stacks' and crystalline oxides' values were calculated beforehand in the DFT code, with the same PAW files. A threshold shift is the vacuum step of a blank, which is the same stack with a layer of HfO₂, less this stack's.", "check_against_measurements": "This method missed its check: for six elements, differences between mean shifts were 0.32 V off, where 0.25 was allowed and predicting no change gives 0.44. That supports a large change's direction, and not its size. The other quantities are unchecked. No measured shift was compared for B. No measured shift was compared for V.", "limits": "There is no silicon channel, gate metal or fixed charge, and the layer was put at the interface by hand. The potentials have no explicit long-range electrostatics. PET-MAD's energies favour large dipoles more than r²SCAN's do, so it probably exaggerates differences between layers. The slab's free faces can set its gap. The melt's height is fixed by an assumed volume for each oxide, which the added thickness mostly repeats.", "note": "This is one small glass. Its step scatters from glass to glass by 0.6 to 1.2 V, depending on the layer, so only the mean of many is a prediction. A state's shares are as the DFT code divides it among the atoms, and another division would give other shares.", "zero_of_the_shifts": "The blank only adds HfO₂ to HfO₂, which should shift nothing, yet its vacuum step lies 0.26 ± 0.05 V from that of the stack with no layer, for an unknown cause. So the zero of these shifts is unsure by about that much, and those from the blank were mostly more negative than the measured ones. This layer's mean shift is negative from the blank and positive from the stack with no layer, so the calculation doesn't show which way it moves a threshold.", "threshold_shift_of_all_cells_V": {"mean": -0.164, "standard_error": 0.074, "cells": 119, "mean_from_the_stack_with_no_layer": 0.111}, "r2SCAN": {"vacuum_step_hafnia_less_silica_eV": -0.605, "slab_gap_eV": 2.358, "highest_filled_state_shares": {"O": 0.96, "Si": 0.0, "Hf": 0.04, "V": 0.0, "B": 0.0}, "lowest_empty_state_shares": {"O": 0.27, "Si": 0.0, "Hf": 0.03, "V": 0.7, "B": 0.0}, "threshold_shift_V": -0.764, "largest_force_left_eV_per_angstrom": 0.09, "dopants": {"B": {"effective_coordination_number": 2.98, "oxygen_bond_angstrom": 1.366, "share_of_its_oxygens_on_Si": 0.27, "share_of_its_oxygens_on_Hf": 0.45}, "V": {"effective_coordination_number": 3.97, "oxygen_bond_angstrom": 1.721, "share_of_its_oxygens_on_Si": 0.19, "share_of_its_oxygens_on_Hf": 0.56}}, "Si_O_Si_bridges": 43, "oxygens_on_one_Si": 10, "O_O_bonds": 0}, "structure_from_the_learned_potentials": {"cell_angstrom": [10.5, 10.5, 29.0], "elements": "O O Si O O O O Si Si O O Si O O O Si O O Si Si Si O O Si O O O Si O O Si Si O O O O O Si Si O O O Si Si O O Si O O Si O O O O O O O O O Si O Si Si O O O O Si Si O O Si Hf O O O Hf Hf O O O Hf O Hf O Hf Hf O O Hf Hf O O O O Hf O O O O Hf Hf O Hf Hf O O O O O O O O O Hf Hf Hf Hf O O O O O Hf O O Hf O O O O Hf O O O Hf Hf O O O Hf O O O O O O V V O O O O O O V B B O O O O B O V B O O", "tags": "100010111010110001101101111100110011101101010001000101011110010100001000112212121111212222222122211212122112112211121222122111111112122211221221111111111111111111111111", "positions_angstrom": [[9.418, 3.094, 9.74], [0.514, 7.755, 7.832], [7.578, 5.099, 5.87], [5.448, 2.96, 7.224], [10.146, 0.906, 11.056], [6.96, 9.418, 5.653], [1.348, 9.862, 12.554], [7.222, 4.668, 12.618], [3.231, 0.226, 9.331], [1.35, 4.02, 5.286], [3.957, 9.3, 12.057], [0.034, 3.964, 6.27], [2.21, 0.628, 10.473], [5.487, 10.473, 14.536], [3.249, 5.728, 5.516], [6.077, 6.374, 8.124], [7.47, 6.648, 5.296], [9.971, 5.815, 9.65], [9.145, 1.49, 9.898], [3.808, 7.034, 6.28], [5.078, 4.927, 10.516], [5.844, 4.399, 11.822], [5.039, 7.69, 5.451], [1.233, 9.07, 19.393], [2.008, 7.611, 11.42], [5.459, 1.002, 17.051], [7.564, 1.118, 10.232], [6.552, 7.485, 13.256], [6.71, 7.757, 7.557], [0.316, 5.029, 7.462], [6.474, 0.073, 9.577], [1.143, 0.692, 11.671], [4.504, 6.445, 7.654], [2.979, 3.756, 7.357], [7.308, 3.585, 13.814], [4.762, 10.378, 9.946], [8.391, 4.617, 11.525], [4.164, 3.02, 8.181], [9.665, 4.491, 10.567], [3.956, 6.171, 18.183], [4.05, 3.232, 5.033], [2.039, 6.25, 9.136], [5.555, 2.891, 5.618], [2.506, 8.712, 12.519], [9.461, 0.794, 8.464], [3.743, 1.508, 8.59], [9.966, 0.881, 6.934], [6.616, 9.147, 10.316], [0.534, 10.145, 6.622], [2.902, 4.169, 5.766], [2.411, 9.718, 8.361], [6.061, 5.928, 9.668], [6.595, 4.036, 5.106], [7.366, 6.11, 13.318], [0.008, 2.388, 6.658], [2.903, 0.785, 18.278], [5.761, 7.546, 11.875], [3.713, 5.616, 11.021], [4.09, 7.916, 9.879], [0.559, 6.25, 8.472], [9.084, 4.483, 5.704], [5.079, 8.718, 10.936], [1.488, 8.949, 7.276], [4.614, 3.715, 9.555], [8.576, 0.774, 6.124], [6.12, 1.372, 5.443], [6.996, 5.216, 7.405], [7.029, 0.372, 6.379], [2.936, 6.847, 10.339], [2.605, 8.134, 6.39], [6.599, 0.377, 8.003], [6.583, 7.89, 5.933], [9.449, 2.206, 16.003], [8.831, 7.736, 18.301], [6.439, 5.562, 23.959], [1.52, 0.314, 22.153], [4.234, 3.662, 19.846], [2.631, 9.061, 22.435], [7.625, 4.138, 18.435], [9.297, 3.812, 21.954], [5.15, 3.518, 17.987], [1.987, 5.73, 18.325], [7.367, 2.854, 16.072], [9.203, 3.83, 19.705], [3.997, 2.064, 23.923], [1.624, 0.192, 16.537], [0.045, 0.31, 23.54], [4.05, 0.314, 21.959], [9.246, 2.063, 23.914], [2.634, 2.063, 22.443], [7.881, 5.561, 22.431], [9.244, 5.566, 23.91], [6.441, 9.057, 23.959], [2.497, 3.72, 18.659], [1.188, 2.062, 23.967], [5.296, 0.308, 23.544], [4.048, 3.811, 21.959], [8.142, 2.068, 20.296], [5.337, 2.76, 14.841], [6.767, 3.809, 22.152], [4.613, 6.965, 19.915], [5.294, 7.308, 23.537], [2.189, 8.87, 16.105], [5.295, 3.81, 23.545], [7.883, 2.06, 22.436], [5.513, 5.19, 20.103], [5.716, 5.808, 15.952], [1.518, 3.812, 22.153], [2.914, 5.63, 20.349], [10.113, 4.064, 15.938], [9.295, 7.31, 21.948], [6.767, 0.31, 22.149], [8.39, 5.59, 20.384], [6.961, 8.938, 16.415], [6.898, 2.18, 18.214], [0.042, 3.811, 23.542], [9.268, 0.37, 19.752], [2.631, 5.563, 22.437], [1.187, 5.564, 23.961], [9.299, 0.315, 21.952], [0.614, 10.202, 18.373], [4.045, 7.309, 21.953], [6.44, 2.058, 23.963], [4.204, 0.308, 19.831], [0.316, 2.123, 19.828], [8.025, 9.216, 20.336], [7.158, 8.801, 18.507], [2.948, 2.01, 20.394], [0.111, 0.667, 15.486], [0.146, 5.229, 19.253], [2.649, 9.267, 20.179], [0.042, 7.311, 23.534], [1.04, 2.197, 17.258], [1.514, 7.312, 22.142], [3.997, 9.059, 23.909], [7.881, 9.06, 22.429], [6.041, 5.279, 17.819], [3.694, 7.1, 15.82], [6.765, 7.311, 22.142], [1.189, 9.058, 23.959], [9.719, 7.061, 19.85], [9.246, 9.062, 23.904], [3.996, 5.564, 23.914], [1.365, 4.321, 14.347], [1.195, 7.562, 18.792], [1.494, 5.401, 16.459], [7.541, 8.761, 13.572], [7.086, 9.77, 14.963], [1.728, 2.149, 18.797], [5.479, 1.86, 19.784], [1.622, 1.968, 12.572], [2.575, 7.989, 13.939], [3.146, 1.107, 15.486], [6.294, 7.026, 18.71], [10.495, 9.055, 20.413], [0.687, 3.365, 13.06], [4.953, 6.786, 15.403], [2.821, 8.0, 15.281], [8.092, 0.545, 15.147], [9.075, 2.179, 17.967], [9.824, 2.758, 13.668], [7.689, 0.263, 18.409], [0.802, 4.61, 15.626], [5.222, 9.11, 19.514], [4.81, 1.236, 15.528], [6.683, 3.107, 14.918], [0.44, 4.296, 11.577], [5.438, 7.582, 14.408]]}, "structure_after_r2SCAN": {"cell_angstrom": [10.5, 10.5, 29.0], "elements": "O O Si O O O O Si Si O O Si O O O Si O O Si Si Si O O Si O O O Si O O Si Si O O O O O Si Si O O O Si Si O O Si O O Si O O O O O O O O O Si O Si Si O O O O Si Si O O Si Hf O O O Hf Hf O O O Hf O Hf O Hf Hf O O Hf Hf O O O O Hf O O O O Hf Hf O Hf Hf O O O O O O O O O Hf Hf Hf Hf O O O O O Hf O O Hf O O O O Hf O O O Hf Hf O O O Hf O O O O O O V V O O O O O O V B B O O O O B O V B O O", "tags": "100010111010110001101101111100110011101101010001000101011110010100001000112212121111212222222122211212122112112211121222122111111112122211221221111111111111111111111111", "positions_angstrom": [[9.361, 3.121, 9.755], [0.514, 7.755, 7.832], [7.578, 5.099, 5.87], [5.448, 2.96, 7.224], [10.119, 0.941, 11.049], [6.96, 9.418, 5.653], [1.288, 9.863, 12.501], [7.212, 4.732, 12.652], [3.212, 0.239, 9.339], [1.35, 4.02, 5.286], [3.899, 9.33, 12.04], [0.034, 3.964, 6.27], [2.175, 0.67, 10.454], [5.404, 10.595, 14.621], [3.249, 5.728, 5.516], [6.077, 6.374, 8.124], [7.47, 6.648, 5.296], [9.971, 5.816, 9.65], [9.12, 1.51, 9.892], [3.808, 7.034, 6.28], [5.084, 4.931, 10.517], [5.854, 4.422, 11.827], [5.039, 7.69, 5.451], [1.089, 9.213, 19.466], [1.995, 7.59, 11.436], [5.313, 1.189, 17.109], [7.544, 1.12, 10.225], [6.507, 7.559, 13.311], [6.71, 7.757, 7.557], [0.316, 5.029, 7.462], [6.459, 0.068, 9.576], [1.114, 0.722, 11.666], [4.504, 6.445, 7.654], [2.979, 3.756, 7.357], [7.289, 3.663, 13.86], [4.746, 10.388, 9.95], [8.391, 4.696, 11.562], [4.164, 3.02, 8.181], [9.651, 4.511, 10.592], [3.78, 6.344, 18.246], [4.05, 3.232, 5.033], [2.038, 6.252, 9.138], [5.555, 2.891, 5.618], [2.457, 8.729, 12.516], [9.461, 0.794, 8.464], [3.743, 1.508, 8.59], [9.966, 0.881, 6.934], [6.589, 9.142, 10.312], [0.534, 10.145, 6.622], [2.902, 4.169, 5.766], [2.411, 9.718, 8.361], [6.057, 5.943, 9.671], [6.595, 4.036, 5.106], [7.317, 6.177, 13.356], [0.008, 2.388, 6.658], [2.788, 0.936, 18.34], [5.723, 7.6, 11.922], [3.712, 5.607, 11.019], [4.074, 7.915, 9.886], [0.559, 6.25, 8.472], [9.084, 4.483, 5.704], [5.044, 8.736, 10.947], [1.488, 8.949, 7.276], [4.631, 3.716, 9.55], [8.576, 0.774, 6.124], [6.12, 1.372, 5.443], [6.996, 5.216, 7.405], [7.029, 0.372, 6.379], [2.927, 6.842, 10.351], [2.605, 8.134, 6.39], [6.599, 0.377, 8.003], [6.583, 7.89, 5.933], [9.37, 2.291, 16.118], [8.689, 7.878, 18.38], [6.278, 5.712, 24.033], [1.359, 0.464, 22.227], [4.071, 3.818, 19.918], [2.47, 9.21, 22.509], [7.48, 4.268, 18.503], [9.135, 3.962, 22.028], [4.991, 3.678, 18.073], [1.824, 5.858, 18.388], [7.291, 2.956, 16.133], [9.049, 3.983, 19.79], [3.835, 2.214, 23.997], [1.552, 0.299, 16.588], [-0.117, 0.46, 23.614], [3.889, 0.464, 22.033], [9.084, 2.213, 23.988], [2.472, 2.213, 22.518], [7.72, 5.711, 22.505], [9.082, 5.716, 23.984], [6.279, 9.206, 24.033], [2.336, 3.851, 18.72], [1.026, 2.212, 24.041], [5.134, 0.458, 23.618], [3.886, 3.96, 22.034], [7.998, 2.211, 20.374], [5.279, 2.894, 14.874], [6.605, 3.959, 22.226], [4.436, 7.142, 19.973], [5.133, 7.458, 23.611], [2.148, 8.991, 16.121], [5.133, 3.959, 23.619], [7.721, 2.21, 22.511], [5.341, 5.357, 20.157], [5.623, 5.89, 16.024], [1.356, 3.961, 22.228], [2.751, 5.772, 20.413], [9.981, 4.157, 15.938], [9.133, 7.46, 22.022], [6.606, 0.46, 22.224], [8.234, 5.742, 20.45], [6.85, 9.073, 16.479], [6.749, 2.317, 18.293], [-0.119, 3.961, 23.616], [9.122, 0.524, 19.826], [2.47, 5.713, 22.511], [1.025, 5.714, 24.035], [9.137, 0.465, 22.026], [0.509, 10.339, 18.423], [3.884, 7.459, 22.027], [6.278, 2.208, 24.037], [4.059, 0.462, 19.915], [0.181, 2.242, 19.893], [7.875, 9.357, 20.404], [7.014, 8.945, 18.582], [2.783, 2.154, 20.46], [0.029, 0.757, 15.552], [-0.012, 5.365, 19.328], [2.503, 9.411, 20.254], [-0.119, 7.461, 23.608], [0.901, 2.315, 17.308], [1.352, 7.462, 22.216], [3.836, 9.209, 23.983], [7.72, 9.21, 22.503], [5.903, 5.424, 17.92], [3.614, 7.181, 15.843], [6.604, 7.46, 22.216], [1.027, 9.208, 24.033], [9.571, 7.212, 19.931], [9.085, 9.212, 23.979], [3.834, 5.714, 23.989], [1.309, 4.35, 14.416], [1.047, 7.697, 18.884], [1.344, 5.496, 16.517], [7.471, 8.851, 13.629], [7.005, 9.875, 15.016], [1.58, 2.265, 18.858], [5.324, 2.012, 19.865], [1.588, 1.972, 12.6], [2.502, 8.063, 13.961], [3.039, 1.264, 15.529], [6.122, 7.193, 18.776], [10.352, 9.22, 20.486], [0.674, 3.392, 13.103], [4.875, 6.862, 15.446], [2.754, 8.094, 15.302], [8.014, 0.647, 15.206], [8.946, 2.303, 18.073], [9.797, 2.808, 13.666], [7.53, 0.41, 18.48], [0.691, 4.683, 15.664], [5.074, 9.272, 19.592], [4.709, 1.389, 15.564], [6.635, 3.209, 14.965], [0.426, 4.294, 11.594], [5.389, 7.652, 14.458]]}, "run_times": ["melt and quench of 2 cells with the learned potential PET-MAD, 64 runs (168 atoms): 3,073 to 8,856 s each on 4 vCPUs (AMD EPYC, Intel Xeon).", "r²SCAN relaxation, 128 runs (168 atoms): 133 to 904 s each on 16 vCPUs (AMD EPYC, Intel Xeon).", "HSE06 single point, 4 runs (168 atoms): 426 to 1,150 s each on 16 vCPUs (AMD EPYC, Intel Xeon)."]}